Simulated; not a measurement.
{"material": "amorphous Si₃₉B₂₈Al₂₀Zr₁₃ oxide", "family": "silicate glasses and oxynitrides", "design": {"base": "Si", "second": "Al", "second_percent": 20, "third": "B", "third_percent": 28, "fourth": "Zr", "fourth_percent": 13, "nitrogen": 0}, "nominal_atomic_percent": {"Al": 7.25, "B": 10.14, "O": 63.77, "Si": 14.13, "Zr": 4.71}, "method": "One cell of this glass, which learned potentials quenched from the melt and DFT then relaxed. One cell's values scatter about the glass's. Springs kept the hot anions from pairing. So fast a quench leaves more disorder than a real glass has, and the composition may really crystallise or unmix. VASP then calculated the cells in r²SCAN+rVV10 at one k-point, without spin. A cell counts as relaxed if no force is over 0.15 eV/Å. A learned potential proposes how the ions follow a strain or a field, and directions in which it slides are pinned. That can leave one cell's modulus a fifth too high. The moduli are Voigt's averages, an upper bound. Neighbours are counted within 1.32 times the cation's usual distance to its three nearest anions, and their means are over the cations. The mean bond length averages each kind of bond's median. The formation energy is from the elements' crystals and molecules, whose runs had their own cutoff and k-meshes, with no correction. The electrons' responses are plain r²SCAN's. The spectrum is of independent electrons on a finer mesh, with the empty bands raised by HSE06's shift. Tauc's line is fitted where α is 30,000 to 200,000 per cm, and no gap is given where it ends well below the cells' lowest transitions. The index is at 633 nm, from ε∞ in a finite field, with that spectrum's dispersion.", "check_against_measurements": {"summary": "Against measurements on dense films and bulk glasses of oxides and oxynitrides, this method's mean error, and its root-mean-square error in a change, were: density 1% low and 5% (45 cases); Young's modulus 18% low and 21% (29 cases); index 1% high and 3% (34 cases); dielectric constant κ 3% low and 37% (76 cases); Tauc gap 13% low and 23% (31 cases, and 1 with no value). Over amorphous materials of all sorts, they were 1% high and 2% for 50 bond lengths, and 1% high and 13% for 53 coordination numbers. No formation energy or thermal conductivity was compared.", "properties": {"density": {"bar": "met", "least_change_taken_as_resolved": "12%"}, "Young's modulus": {"bar": "missed, with an error in a change of 21% (23% among films), against a bar of 11% and 64% for predicting no change", "least_change_taken_as_resolved": "26%"}, "refractive index": {"bar": "missed, with an error in a change of 4.1% among films, against a bar of 3.5% and 19% for predicting no change", "least_change_taken_as_resolved": "7%"}, "dielectric constant κ": {"bar": "missed, with an error in a change of 37% (45% among films), against a bar of 15% and 90% for predicting no change", "least_change_taken_as_resolved": "57%"}, "Tauc gap": {"bar": "missed, with an error in a change of 23%, against a bar of 9% and 39% for predicting no change", "least_change_taken_as_resolved": "26%"}, "mean bond length": {"bar": "missed, with an error in a change of 2.7% among films, against a bar of 2% and 22% for predicting no change", "least_change_taken_as_resolved": "4%"}, "mean coordination number": {"bar": "missed, with an error in a change of 13% (15% among films), against a bar of 10% and 69% for predicting no change", "least_change_taken_as_resolved": "17%"}}}, "atoms_in_the_cell": {"Al": 8, "B": 10, "O": 65, "Si": 14, "Zr": 5}, "density_g_per_cm3": 2.813, "youngs_modulus_gpa": 76.538, "mean_coordination": 4.081, "mean_bond_length_angstrom": 1.707, "formation_energy_ev_per_atom": -2.972, "bulk_modulus_gpa": 49.042, "shear_modulus_gpa": 30.865, "failures": [], "structure_from_the_learned_potential": {"cubic_cell_side_angstrom": 10.947, "positions_angstrom": {"Al": [[3.857, 5.815, 6.204], [0.264, 6.95, 10.396], [7.459, 4.626, 8.714], [9.531, 5.95, 7.835], [7.15, 1.823, 9.16], [2.317, 2.877, 6.909], [10.732, 7.654, 5.416], [8.466, 7.023, 10.728]], "B": [[6.68, 6.758, 6.908], [0.385, 10.154, 2.928], [2.28, 3.658, 3.245], [6.552, 5.692, 0.377], [10.796, 0.259, 5.044], [4.408, 7.477, 8.019], [5.777, 3.739, 5.325], [2.529, 1.366, 9.312], [7.884, 9.16, 9.007], [1.234, 1.719, 0.39]], "O": [[10.885, 1.9, 0.83], [1.072, 8.627, 6.042], [9.186, 9.424, 8.434], [1.13, 0.214, 5.551], [3.492, 3.13, 2.913], [9.25, 8.73, 5.62], [7.711, 8.453, 10.108], [6.936, 9.7, 8.181], [7.391, 5.542, 10.256], [9.789, 7.131, 0.947], [1.273, 5.899, 9.391], [0.445, 8.595, 9.927], [10.785, 7.226, 3.684], [1.412, 1.79, 9.966], [3.214, 2.04, 5.633], [7.099, 9.878, 5.264], [2.298, 1.496, 1.196], [10.404, 6.353, 6.481], [4.381, 0.26, 4.434], [8.651, 0.734, 1.467], [3.879, 5.286, 9.367], [5.109, 8.858, 3.459], [1.959, 5.019, 3.161], [6.237, 1.931, 1.22], [5.376, 5.16, 0.609], [7.853, 2.577, 3.178], [5.321, 6.666, 7.284], [1.676, 10.449, 2.959], [8.242, 5.21, 3.1], [3.468, 7.121, 2.359], [4.282, 0.032, 2.009], [9.687, 6.544, 9.488], [6.696, 0.102, 3.025], [7.919, 7.871, 3.421], [5.836, 0.72, 9.723], [7.171, 6.643, 1.214], [10.441, 10.738, 3.825], [8.107, 1.404, 7.638], [4.667, 8.462, 8.824], [9.077, 4.239, 8.066], [6.966, 4.367, 5.088], [7.604, 6.177, 7.716], [1.114, 6.888, 1.312], [10.124, 10.863, 10.318], [5.765, 6.335, 3.362], [0.557, 10.415, 8.003], [3.045, 10.109, 7.169], [2.793, 5.097, 0.723], [6.419, 3.333, 8.743], [4.724, 4.409, 5.777], [3.137, 6.981, 7.659], [5.785, 2.385, 5.118], [5.366, 0.6, 6.886], [2.576, 4.707, 7.152], [0.593, 2.81, 6.968], [4.06, 3.027, 10.658], [8.568, 2.047, 10.188], [1.34, 2.748, 3.691], [2.99, 1.938, 8.201], [10.809, 9.251, 2.029], [9.775, 0.732, 5.851], [9.403, 3.594, 5.025], [3.294, 0.296, 9.834], [3.773, 6.989, 4.956], [6.962, 7.344, 5.749]], "Si": [[1.516, 10.006, 6.71], [7.279, 6.481, 2.874], [4.041, 4.582, 10.816], [4.677, 1.342, 5.65], [4.498, 7.35, 3.588], [9.546, 1.202, 0.192], [7.362, 1.364, 2.213], [2.378, 6.009, 1.965], [8.149, 3.879, 4.071], [7.809, 8.471, 4.921], [10.78, 7.655, 2.157], [5.215, 10.451, 3.22], [2.549, 5.658, 8.513], [10.652, 9.812, 9.237]], "Zr": [[4.542, 1.271, 0.387], [9.684, 2.72, 6.757], [4.64, 10.479, 8.402], [8.233, 10.564, 6.751], [2.602, 1.243, 3.331]]}}, "structure_relaxed_by_dft": {"cubic_cell_side_angstrom": 10.932, "positions_angstrom": {"Al": [[3.846, 5.808, 6.199], [0.25, 6.94, 10.386], [7.446, 4.617, 8.701], [9.524, 5.943, 7.825], [7.134, 1.829, 9.152], [2.324, 2.875, 6.897], [10.722, 7.647, 5.414], [8.444, 7.013, 10.717]], "B": [[6.675, 6.748, 6.889], [0.364, 10.161, 2.898], [2.274, 3.653, 3.258], [6.53, 5.681, 0.372], [10.781, 0.267, 5.031], [4.402, 7.467, 8.016], [5.768, 3.736, 5.31], [2.539, 1.372, 9.298], [7.872, 9.143, 8.997], [1.243, 1.727, 0.396]], "O": [[10.875, 1.898, 0.835], [1.073, 8.627, 6.03], [9.173, 9.419, 8.419], [1.14, 0.22, 5.524], [3.494, 3.124, 2.934], [9.24, 8.716, 5.611], [7.704, 8.455, 10.111], [6.919, 9.669, 8.159], [7.364, 5.54, 10.231], [9.767, 7.115, 0.947], [1.251, 5.886, 9.379], [0.442, 8.587, 9.91], [10.775, 7.228, 3.685], [1.423, 1.804, 9.955], [3.214, 2.021, 5.624], [7.08, 9.861, 5.247], [2.313, 1.512, 1.202], [10.417, 6.343, 6.481], [4.387, 0.237, 4.443], [8.638, 0.727, 1.454], [3.863, 5.295, 9.363], [5.112, 8.83, 3.448], [1.948, 5.017, 3.171], [6.222, 1.933, 1.233], [5.357, 5.145, 0.615], [7.854, 2.562, 3.188], [5.315, 6.67, 7.265], [1.659, 10.456, 2.915], [8.232, 5.196, 3.094], [3.462, 7.105, 2.347], [4.274, 0.025, 2.021], [9.661, 6.545, 9.472], [6.696, 0.092, 3.021], [7.908, 7.862, 3.4], [5.841, 0.712, 9.723], [7.155, 6.63, 1.211], [10.414, 10.75, 3.805], [8.099, 1.406, 7.641], [4.654, 8.449, 8.83], [9.071, 4.233, 8.067], [6.97, 4.353, 5.092], [7.601, 6.163, 7.696], [1.107, 6.883, 1.31], [10.114, 10.875, 10.28], [5.753, 6.307, 3.359], [0.572, 10.414, 7.985], [3.065, 10.108, 7.145], [2.774, 5.073, 0.732], [6.392, 3.33, 8.716], [4.714, 4.408, 5.762], [3.129, 6.97, 7.649], [5.773, 2.379, 5.091], [5.396, 0.599, 6.883], [2.571, 4.697, 7.146], [0.604, 2.791, 6.97], [4.05, 3.015, 10.631], [8.552, 2.073, 10.181], [1.331, 2.737, 3.701], [3.009, 1.946, 8.187], [10.767, 9.243, 2.017], [9.767, 0.724, 5.857], [9.411, 3.587, 5.027], [3.294, 0.293, 9.816], [3.76, 6.986, 4.952], [6.963, 7.323, 5.724]], "Si": [[1.53, 10.004, 6.693], [7.266, 6.467, 2.868], [4.024, 4.57, 10.805], [4.684, 1.33, 5.65], [4.489, 7.328, 3.581], [9.534, 1.212, 0.188], [7.358, 1.36, 2.215], [2.361, 5.999, 1.965], [8.155, 3.87, 4.072], [7.802, 8.457, 4.904], [10.755, 7.646, 2.153], [5.218, 10.421, 3.221], [2.532, 5.654, 8.502], [10.643, 9.807, 9.214]], "Zr": [[4.53, 1.267, 0.403], [9.677, 2.71, 6.764], [4.651, 10.46, 8.399], [8.204, 10.556, 6.737], [2.61, 1.239, 3.355]]}}, "run_times": ["melt and quench on the learned potential PET-MAD-S 1.6 (with VASP's single points, to correct its pressure), 6 runs (97 to 102 atoms): 4,687 to 6,573 s each on 4 vCPUs (AMD EPYC, Intel Xeon).", "r²SCAN+rVV10 relaxation in VASP, 6 runs (97 to 102 atoms): 284 to 1,100 s each on 16 vCPUs (AMD EPYC, Intel Xeon).", "r²SCAN response to a field in VASP, 4 runs (97 to 102 atoms): 1,317 to 1,697 s each on 16 vCPUs (AMD EPYC).", "r²SCAN response to a field in VASP (again, by damped steps, as the Born charges had missed their sum rule) (102 atoms): 2,266 s on 16 vCPUs (AMD EPYC).", "r²SCAN+rVV10 force constants in VASP, 4 runs (97 to 102 atoms): 572 to 922 s each on 16 vCPUs (AMD EPYC).", "r²SCAN+rVV10 elastic constants in VASP, 5 runs (97 to 102 atoms): 688 to 1,039 s each on 16 vCPUs (AMD EPYC, Intel Xeon).", "HSE06 levels in VASP, 4 runs (97 to 102 atoms): 160 to 218 s each on 16 vCPUs (AMD EPYC).", "r²SCAN optical spectrum in VASP, 4 runs (97 to 102 atoms): 642 to 811 s each on 16 vCPUs (AMD EPYC).", "r²SCAN+rVV10 elastic constants in VASP, with no result: 1,102 s on 16 vCPUs (AMD EPYC)."]}